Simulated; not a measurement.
{"formula": "CaRuSn4", "space_group": "I4/mcm", "property": "Mössbauer parameters", "of": {"nucleus": "99Ru"}, "method": {"name": "r²SCAN", "program": "dft", "known_error": "In our tests its isomer shifts missed 11 measured ones by 0.06 mm/s on average, of a range of 1.9."}, "notes": ["The parameters are for atoms at rest. Velocities are for the γ ray of 89.4 keV. The coupling is eQVzz, for the excited level's tabulated quadrupole moment Q of +231 mb (Stone, IAEA, INDC(NDS)-0833, 2021).", "The isomer shift is against Ru metal, from the density at the nucleus by a straight line that is fitted to the measured shifts of 11 sites. Four of those are complex ions, which we calculated in salts of our own choice. We haven't compared this nucleus's calculated couplings with measured ones.", "Spin–orbit coupling is left out, which can move the gradients at and beside Sn. In our tests it moved some heavy elements' by next to nothing, and Bi's in Bi₂Se₃ by over half."], "values": {"sites": {"Ru": {"isomer_shift_mm_per_s": -0.6, "quadrupole_coupling_mm_per_s": -0.01, "Vzz_1e21_V_per_m2": -0.107, "asymmetry": 0, "Vzz_axis": "along c"}}}, "structure": {"cell": {"a": 6.764, "c": 12.821}, "sites": [["Ca", "4c", 0, 0, 0], ["Ru", "4a", 0, 0, 0.25], ["Sn", "16l", 0.1564, 0.6564, 0.1557]], "relaxed_in": "r²SCAN", "starting_structure": "a guess, made by putting other elements into another crystal's structure, and relaxing or resizing it with learned potentials"}, "ground_state": {"method": "r²SCAN", "program": "dft", "energy_above_hull_meV_per_atom": 57, "magnetic_order": "none"}, "notes_on_the_results": {"notes": ["By Löwdin's projections, Ru's d orbitals hold 7.58 electrons, and dxy + dx²−y² − (dxz + dyz)/2 − dz² is −0.20, with z along the axis of Vzz. These counts move charge from anions to cations, so they compare only between sites with like neighbours, and to about 0.03 electron. A positive imbalance makes Vzz more positive, but uneven p orbitals, which aren't counted, often outweigh it."]}, "run_times": {"this_property": ["r²SCAN single point with electric field gradients (12 atoms, 800 k-points): 12 s on 16 vCPUs (AMD EPYC).", "r²SCAN single point with electric field gradients (12 atoms, 288 k-points): 13 s on 4 vCPUs (AMD EPYC).", "r²SCAN single point (12 atoms, 288 k-points): 20 s on 4 vCPUs (AMD EPYC).", "Together these used 5.4 vCPU-minutes."]}}